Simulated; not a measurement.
{"property": "binding of a point defect to a dislocation", "host": "GaN", "host_structure": "wurtzite", "dislocation": "threading mixed (a+c) dislocation", "burgers_vector": "1/3⟨11-23⟩, 6.08 Å long", "line": "[0001]", "glide_plane": "{1-100}", "form": "a bonding from a further search, split or spread over 8 Å", "defect": "Se in place of N", "series": ["Substitutes for N, and its vacancy, at the threading mixed (a+c) dislocation in GaN, by defect", "Se in place of N at the dislocations of GaN, by dislocation"], "definition": "The defect's energy in the perfect crystal less that at its best place found at the core, each over the same cell without it, so that a positive value means attraction. The defect is defined by the atoms added and removed, and may take any shape. The main value has the Fermi level at the middle of each method's own gap, and on each side the charge that HSE06 makes stable there, among those found. The cores' own bands keep their filling.", "cell": "A periodic cell of 672 atoms, 10.4 Å long along the line, has two straight dislocations of opposite sign. Each lies 17 Å from the nearest other, and the cell was strained to cancel its mean stress, except along the line. One dislocation takes the defect.", "method": "Plane-wave PAW DFT in our DFT code, at 0 K, with no vibrations or spin–orbit coupling. Every run has a cutoff of 330 eV (the middle of its fade, and below the program's default for many elements) and Gaussian smearing of 0.01 eV. r²SCAN relaxed the structures, at its own lattice. The values in HSE06 and a dielectric-dependent r²SCAN hybrid (18.4% exact exchange, which is 1/ε∞ in r²SCAN) are single points on those. Each supercell's energy follows our DFT code's search for lower electronic states, magnetic ones included. The reference is a perfect supercell of 672 atoms with the same length along the line. Forces are under 0.02 eV/Å, at the k-point (¼, ¼, ¼). Charged cells have Kumagai and Oba's correction, with r²SCAN's static permittivity (a mean of 9.9), and the two cells are aligned by the potential at the atoms farthest from the cores. A charge counts only where our own test finds its carriers bound to the defect, and not spread through the cell or along a core. A carrier that only a hybrid's own relaxation would trap is missed.", "search": "At the core the learned potential PET-MAD made 64 relaxations, from unlike sites and from random leaps. At each charge of the main search another learned potential relaxed 44 starts. DFT relaxed 15 structures: the lowest of those and some sites picked for their strain or bonding, and at other charges its own lowest and some with a bond opened. The perfect crystal was searched likewise, with 3 in DFT.", "known_errors": "This kind of calculation missed its small check against measurements. In Si, r²SCAN binds neutral O 44% and neutral B 90% more strongly than measured, and neutral Au 53% more weakly, though measurements average over sites. A weaker check of sites, mostly against images of nitride alloys, passed with 9 of 10: in eight cases in GaN, AlN and diamond (four from one experiment) r²SCAN puts the solute on the observed side of the core, as its size alone would, and in GaN it picks the dislocation that gathers more Al, but not the one that gathers more Mg. Binding energies in other hosts, and the charge levels, are unchecked. In 15 repeats, a cell with 1.8 times the atoms changed r²SCAN's binding by 0.025 eV (3%) on average, and by up to 0.08 eV (20%) for a charged dopant in GaAs. In 5, a longer line changed it by 0.016 eV (1%) on average. In 29 random cases, two searches from different seeds, one twice as wide and neither with exchanges of atoms, gave main values within 0.05 eV in 25. For a vacancy and an interstitial in SiC they differed by 0.6 and 0.7 eV (19 and 66%). In 6 cases the energy at some charge differed by over 0.1 eV, so the other charges and the levels are less sure. On 67 bindings in 14 semiconductors, r²SCAN in VASP differed by 0.024 eV (2%) on average, and at most by 0.18 eV (43%), for Cu in InP. That leaves out five in which VASP ended in another spin state, and those in which it gave no value. In 58 tests of r²SCAN, PBEsol and RPBE on small cells, these settings gave forces within 0.5% of those at 600 eV with the default cores.", "charge": {"in_the_perfect_crystal": 1}, "binding_energy_eV": {"r²SCAN": 2.56, "HSE06": 2.65, "dielectric-dependent r²SCAN hybrid": 2.79}, "by_charge": {"+2": {"r²SCAN at the core": "4 Ga + 2 N at 2.44–3.01 Å, 1.0 μB", "r²SCAN in the perfect crystal": "not calculated"}, "+1": {"r²SCAN at the core": "4 Ga + 2 N at 2.40–2.95 Å, 0.0 μB", "r²SCAN in the perfect crystal": "4 Ga at 2.32–2.34 Å, 0.0 μB"}, "0": {"r²SCAN at the core": "3 Ga + 1 N at 2.43–2.81 Å, 1.0 μB", "r²SCAN in the perfect crystal": "leaves electrons in a band"}, "−1": {"r²SCAN at the core": "3 Ga + 1 N at 2.40–2.90 Å, 0.0 μB", "r²SCAN in the perfect crystal": "leaves electrons in a band"}, "−3": {"r²SCAN at the core": "leaves electrons in a band", "r²SCAN in the perfect crystal": "not calculated"}}, "charge_levels": {"about": "Transitions between the charges that count, in eV above the perfect crystal's valence edge, so with no shallow, hydrogen-like ones. HSE06 has only the charges that r²SCAN makes stable in or near its gap, at the core or in the crystal. The core's are given only within the window in which the clean core stays neutral, as judged by the clean array's bands and by opening or forming a bond to trap two carriers, with like trials of one.", "r²SCAN": {"crystal's_gap": 2.37, "in_the_perfect_crystal": "none found", "at_the_core": {"+2/+1": 0.55, "+1/0": 1.05, "0/−1": 1.69}}, "HSE06": {"crystal's_gap": 3.21, "in_the_perfect_crystal": "none found", "at_the_core": {"+1/0": 1.69, "0/−1": 2.17}}}, "by_place": {"about": "r²SCAN's binding at each unlike place that it relaxed, with the charge +1 there and in the perfect crystal.", "columns": ["x from the core's middle (Å)", "y", "the clean site's volume (% over the crystal's)", "nearest atoms", "binding (eV)"], "rows": [[0.4, -3.7, 15.9, "4 Ga + 2 N at 2.40–2.95 Å"], [0.5, -3.7, 15.9, "4 Ga + 1 N at 2.42–2.84 Å", 2.52], [-1.2, -3.1, 12.2, "4 Ga + 1 N at 2.39–2.81 Å"], [2.1, -3.0, 6.4, "4 Ga + 1 N at 2.35–2.93 Å", 1.6], [-9.2, 9.7, 0.0, "4 Ga at 2.32–2.34 Å", 0.04, "between the dislocations"], [-1.2, 5.2, -7.5, "4 Ga at 2.31–2.40 Å", -0.4]]}, "structures_in_r²SCAN": {"about": "Of the main states. Atoms are given in Å from the guest, with z along the line, and at the core y normal to {1-100}. The crystal's nearest neighbours are 1.95 Å apart. A Löwdin charge depends on its basis, and suits only a comparison of the two places.", "clean_core": {"period_ang": 5.18, "in_5.18_ang_of_line": {"rings_of_3_4_5_or_7_atoms": {"4": 2}, "atoms_without_their_four_usual_neighbours": {"Ga bonded to 3 N": 2, "N bonded to 3 Ga": 2}}, "shortest_and_longest_bonds_ang": {"Ga–N": [1.84, 2.31]}, "least_and_greatest_bond_angle_deg": [81, 143]}, "at_the_core": {"ang_from_the_core's_middle": 3.8, "side": "away from the extra half-plane (stretched)", "clean_site's_Voronoi_volume_percent_over_the_crystal's": 15.9, "clean_site's_neighbours": {"Ga": 4}, "electron's_potential_energy_at_the_clean_site_over_the_far_atoms'_eV": -0.11, "nearest_atoms": "4 Ga + 2 N at 2.40–2.95 Å", "ang_off_its_site": 0.17, "host_atoms_that_moved_over_0.3_bonds": 0, "Lowdin_charge_e": -0.03, "moment_added_to_the_cell_muB": 0.0, "charge_correction_eV": 0.04, "atoms": ["Se 0.00 0.00 0.00", "Ga -0.06 -2.32 0.63", "Ga -0.13 -0.11 -2.45", "Ga -2.30 0.92 -0.04", "Ga 2.10 0.82 1.27", "N 1.83 0.72 -2.15", "N -2.16 0.81 1.83", "N 0.05 -2.15 2.58", "Ga 0.34 -0.38 3.35", "N -0.03 -2.07 -2.70", "Ga 2.15 2.53 -1.10", "N 3.45 -0.30 0.50"]}, "in_the_perfect_crystal": {"nearest_atoms": "4 Ga at 2.32–2.34 Å", "ang_off_its_site": 0.02, "host_atoms_that_moved_over_0.3_bonds": 0, "Lowdin_charge_e": 0.02, "moment_added_to_the_cell_muB": 0.0, "charge_correction_eV": 0.05, "atoms": ["Se 0.00 0.00 0.00", "Ga -1.89 1.09 0.79", "Ga 1.89 1.09 0.79", "Ga 0.00 -2.19 0.79", "Ga 0.00 0.00 -2.34", "Ga 0.00 0.00 3.23", "N 1.63 0.94 -2.64", "N 0.00 -1.89 -2.64", "N -1.64 0.94 -2.64", "N 3.27 0.01 0.03", "N -1.64 2.83 0.03", "N -3.27 0.01 0.03", "N 1.63 -2.83 0.03", "N 1.64 2.83 0.03", "N -1.63 -2.83 0.03", "N -1.64 0.94 2.68", "N 1.63 0.94 2.68", "N 0.00 -1.89 2.68"]}}, "run_times": ["r²SCAN relaxation of the host alone in the dipole's cell, with a search for lower electronic states, in our DFT code (672 atoms): 1,044 s on 32 vCPUs (AMD EPYC).", "a search of a defect's sites and shapes, with the learned potential PET-MAD, 2 runs (672 atoms): 368 to 390 s each on 16 vCPUs (AMD EPYC).", "r²SCAN relaxation of the defect in the dipole's cell, with a search for lower electronic states, in our DFT code, 15 runs (672 atoms): 41 to 135 s each on one H100.", "relaxations with a learned potential, and not DFT, 8 runs (672 atoms): 7 to 22 s each on one shared H100.", "r²SCAN relaxation of the host after the guest has left, in the dipole's cell, with a search for lower electronic states, in our DFT code, 6 runs (672 atoms): 41 to 58 s each on one H100.", "HSE06 single point of the defect in the dipole's cell, with a search for lower electronic states, in our DFT code, 4 runs (672 atoms): 100 to 104 s each on one H100.", "HSE06 single point of the host alone in the dipole's cell, with a search for lower electronic states, in our DFT code (672 atoms): 86 s on one H100.", "r²SCAN relaxation of carriers that the clean core traps, in the dipole's cell, with a search for lower electronic states, in our DFT code, 10 runs (672 atoms): 954 to 6,471 s each on 32 vCPUs (AMD EPYC, Intel Xeon).", "r²SCAN relaxation of the host after the guest has left, in the dipole's cell, with a search for lower electronic states, in our DFT code (672 atoms): 1,127 s on 32 vCPUs (AMD EPYC).", "HSE06 single point of carriers that the clean core traps, in the dipole's cell, with a search for lower electronic states, in our DFT code, which lacked memory, which ended unfinished: 1,293 s on 60 vCPUs (Intel Xeon).", "HSE06 single point of carriers that the clean core traps, in the dipole's cell, with a search for lower electronic states, in our DFT code (672 atoms): 4,823 s on 32 vCPUs (Intel Xeon).", "dielectric-dependent r²SCAN hybrid single point of the defect in the dipole's cell, with a search for lower electronic states, in our DFT code (672 atoms): 123 s on one H100.", "dielectric-dependent r²SCAN hybrid single point of the host alone in the dipole's cell, with a search for lower electronic states, in our DFT code (672 atoms): 103 s on one H200.", "r²SCAN relaxation of the host alone in the perfect supercell, with a search for lower electronic states, in our DFT code (672 atoms): 531 s on 32 vCPUs (AMD EPYC).", "r²SCAN relaxation of the defect in the perfect supercell, with a search for lower electronic states, in our DFT code, 3 runs (672 atoms): 41 to 47 s each on one H100.", "HSE06 single point of the defect in the perfect supercell, with a search for lower electronic states, in our DFT code (672 atoms): 97 s on one H100.", "HSE06 single point of the host alone in the perfect supercell, with a search for lower electronic states, in our DFT code (672 atoms): 81 s on one H100.", "dielectric-dependent r²SCAN hybrid single point of the defect in the perfect supercell, with a search for lower electronic states, in our DFT code (672 atoms): 125 s on one H100.", "dielectric-dependent r²SCAN hybrid single point of the host alone in the perfect supercell, with a search for lower electronic states, in our DFT code (672 atoms): 99 s on one H200."]}